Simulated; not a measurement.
{"formula": "Cu2ZnGeS4", "space_group": "I-4", "property": "the gap in a hybrid made for molecules, with unscreened exchange at long range", "method": {"name": "a long-range corrected hybrid, starting from the crystal as relaxed in r²SCAN", "program": "dft", "settings": {"hybrid": "LC-wPBE"}, "run_in": "LC-ωPBE", "as_run": ["The DFT code calculated the crystal as relaxed in r²SCAN, with no atom moved, in LC-ωPBE, which has no exact exchange at short range and 100% at long range, on PBE."], "in_general": "CAM-B3LYP (Yanai et al., 2004) and LC-ωPBE (Vydrov and Scuseria, 2006) lack a crystal's screening. Spin–orbit coupling and zero-point motion are left out. Allowing for those, in our tests CAM-B3LYP's gaps were 1 to 3 eV too wide in semiconductors and main-group oxides, and LC-ωPBE's 4 to 5, reaching 5 and 7 with partly filled d shells. CAM-B3LYP was within about 1 eV in alkali halides and alkaline-earth fluorides. The DFT code gives the levels and the moments. Our own scripts find the band edges, taking levels between the k-mesh's points from a like hybrid of shorter range."}, "notes": ["The DFT code calculated the crystal as relaxed in r²SCAN, with no atom moved, in LC-ωPBE, which has no exact exchange at short range and 100% at long range, on PBE."], "structure": {"cell": {"a": 5.308, "c": 10.526}, "sites": [["Cu", "2a", 0, 0, 0], ["Cu", "2c", 0, 0.5, 0.25], ["Zn", "2b", 0, 0, 0.5], ["Ge", "2d", 0, 0.5, 0.75], ["S", "8g", 0.2423, 0.2501, 0.8729]], "relaxed_in": "r²SCAN", "starting_structure": "a calculated one from the Materials Cloud three-dimensional crystals database, as copied in the data set Massive Atomic Diversity"}, "values": {"band_gap_by_LC-ωPBE_in_eV": 6.74}, "notes_on_the_results": {"notes": ["Band gap (LC-ωPBE): 6.74 eV, direct, at Γ. r²SCAN's own gap is 1.02 eV, and direct."]}, "run_times": {"this_calculation": ["LC-ωPBE single point (8 atoms, 5×5×5 k-mesh): 44 s on 16 vCPUs (AMD EPYC).", "The DFT code, double-range-separated hybrid single point with band energies (8 atoms, 5×5×5 k-mesh, bands at 3 k-points): 64 s on 16 vCPUs (AMD EPYC).", "Together these used 29 vCPU-minutes."]}}